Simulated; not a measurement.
{"formula": "Fr2LiMnH6", "space_group": "P-3m1", "property": "magnetocrystalline anisotropy and orbital moments", "method": {"name": "r²SCAN with spin–orbit coupling, in the projected form, by second variation", "program": "dft", "known_error": "Our tests hardly cover such a crystal, and so don't give its error. r²SCAN has no unique form for spins that can tilt. On 60 random magnets with small cells, in the DFT code but with older PAW data and coarser k-meshes, the spin–orbit part in its multicollinear form, which we trust less, differed from the projected form's by a median of 21%, and had the other sign for 6. In the projected form, second variation came within 10% of self-consistent runs for 56 of the 58 of those that had both."}, "notes": ["These values belong to the calculated collinear order, which may well not be the real one, and another order would have others.", "With so heavy an element, second variation can be a third off a self-consistent result.", "The anisotropy is for 0 K, and includes the dipolar energy. We haven't tested the orbital moments against measurements.", "The remaining notes are on the crystal's structure and ground state.", "Nearly all the compounds of Fr from which the hull is built are copies of like elements' compounds, so a missing competing phase is likelier than usual.", "r²SCAN can choose the wrong magnetic order, or give one to a crystal that really has none."], "caution": "Some of these results are doubtful; see the notes after them.", "values": {"anisotropy_constant_MJ_per_m3": -0.12, "anisotropy_energy_meV_per_magnetic_atom": -0.13, "easy_plane_at_right_angles_to": "[0.03 0.06 1]", "direction_is_clear_of_the_known_error": null, "orbital_moments_μB": {"spins along [0.03 0.06 1]": {"Mn": -0.021}, "spins along a": {"Mn": 0.003}}}, "structure": {"cell": {"a": 6.339, "c": 4.928}, "sites": [["Fr", "2d", "1/3", "2/3", 0.2356], ["Li", "1a", 0, 0, 0], ["Mn", "1b", 0, 0, 0.5], ["H", "6i", 0.1223, 0.8777, 0.7019]], "relaxed_in": "r²SCAN", "starting_structure": "a guess, made by putting other elements into another crystal's structure, with its cell estimated from like compounds, by learned potentials and a fit to DFT's volumes"}, "ground_state": {"method": "r²SCAN", "program": "dft", "energy_above_hull_meV_per_atom": 0, "magnetic_order": "antiferromagnetic", "kind_of_order_is_decided_in_this_method": false}, "notes_on_the_results": {"notes": ["In the calculated order, spins are parallel out to 4.93 Å, and opposed in 2/3 of the Mn–Mn pairs at 6.34 Å and in 2/3 at 8.03 Å. The real crystal's pattern can be another.", "These values may be far off, even in sign, since it is an insulator whose Mn has 3 of one spin's d orbitals, and 1 of the other's, over 80% full.", "Spin–orbit coupling is added to the collinear state by second variation. In r²SCAN the spin moments within atomic spheres are Mn ±1.58 μB. Without spin–orbit coupling, and on a rough k-mesh, the gap is about 0.9 eV.", "The spins come out lying in the plane at right angles to [0.03 0.06 1]. Along [0.03 0.06 1] they cost 0.131 meV per magnetic atom more, so K = −0.122 MJ/m³. In our tests on insulators semilocal functionals have missed by as much as this K, so which direction is easiest is in some doubt. The order has less symmetry than the crystal, and this is for the domain whose spins are reversed by the shortest step along [110] and kept by that along a.", "In meV per magnetic atom, the energy along a less that along [0.03 0.06 1] is made of −0.126 from spin–orbit coupling in second variation and −0.005 from the dipolar fields between the atoms (without a sample's shape). Half the change in each element's spin–orbit energy is Fr +0.089, Li +0.000, Mn −0.225, H +0.000. That splits what two elements cause together equally between them, and would add up to the first part if second order were exact.", "Orbital moments are means over a site's atoms, projected on orthogonalised (Löwdin) atomic orbitals, in second variation, and positive where parallel to the atom's spin.", "The dipolar part is summed over the spin density of the run without spin–orbit coupling. It leaves out each atom's field on itself, taking an atom to be all the points that lie nearest to it. With touching spheres as the atoms, it would be −0.014 meV per magnetic atom, in place of −0.005.", "In its projected form, r²SCAN sees the spin density only along the direction that is being tested, so a tilt of the spins away from that direction has no exchange field.", "The finest k-mesh has 480 points, with a smearing of 0.05 eV. The directions are compared by their free energies at that smearing. The PAW data and the cutoff, of 561 eV, are the defaults of the DFT code.", "The remaining notes are on the crystal's structure and ground state.", "The magnetic order is undecided, since the lowest states are too close to rank with confidence.", "The gap depends on the order: in r²SCAN and on the same k-points, another state, with a net moment of 2.0 μB per formula unit, has a gap that is 0.06 eV narrower.", "A non-collinear magnetic order, of which none was calculated, is likely to be lower.", "Without a U, the gap in r²SCAN of a compound with moments on an open d shell can be several times too narrow."]}, "run_times": {"this_property": ["r²SCAN single point (20 atoms, 60 k-points, spin-polarised): 20 s on 4 vCPUs (Intel Xeon).", "NumPy and SciPy, dipolar sum over the spin density: 11 s on 4 vCPUs (Intel Xeon).", "r²SCAN single point with force-theorem magnetic anisotropy, continued from the converged state (20 atoms, 60 k-points, 480-point k-mesh for the non-self-consistent bands, spin-polarised): 3.9 min on 4 vCPUs (Intel Xeon).", "Together these used 18 vCPU-minutes."]}}